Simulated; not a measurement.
{"formula": "ZrPd", "space_group": "Cmcm", "property": "cell", "units": {"volume": "Å³ per atom", "a": "Å", "b": "Å", "c": "Å"}, "notes": ["A calculated cell leaves out zero-point and thermal expansion, unless its method names them.", "The starting structure is a calculated one from the Materials Project, with 4 atoms in the primitive cell.", "A method without structure_from relaxed the crystal itself. Its time sums all of its runs on this crystal, with any search of magnetic orders. A method with structure_from starts from that ground state, whose runs its time leaves out, and so does one with relaxed_again_from, which then relaxes the crystal by its own method. Runs on elements and free atoms, which many crystals share, are mostly left out too. Machines differ, so like runs' times can differ severalfold. K-points are counted before symmetry."], "calculated": {"learned potentials": [{"method": "MACE-MPA-0 (a learned potential that was trained on PBE), at its own relaxed structure and not DFT's", "program": "UPET 0.3.1; MACE 0.3.16; ASE 3.30", "calculation": "a look by learned potentials", "values": {"volume": 19.27}, "vCPU_hours": 0.4, "longest_run": "The learned potentials MACE-MPA-0, PET-MAD, PET-OMat and PET-OMATPES, relaxation in each (34 atoms): 37 s on 4 vCPUs (AMD EPYC)", "time_is_shared_with": ["PET-MAD", "PET-OMATPES", "PET-OMat"]}, {"method": "PET-MAD (a learned potential that was trained on r²SCAN), at its own relaxed structure and not DFT's", "program": "UPET 0.3.1; MACE 0.3.16; ASE 3.30", "calculation": "a look by learned potentials", "values": {"volume": 19.08}, "vCPU_hours": 0.4, "longest_run": "The learned potentials MACE-MPA-0, PET-MAD, PET-OMat and PET-OMATPES, relaxation in each (34 atoms): 37 s on 4 vCPUs (AMD EPYC)", "time_is_shared_with": ["PET-OMATPES", "PET-OMat", "MACE-MPA-0"]}, {"method": "PET-OMat (a learned potential that was trained on PBE), at its own relaxed structure and not DFT's", "program": "UPET 0.3.1; MACE 0.3.16; ASE 3.30", "calculation": "a look by learned potentials", "values": {"volume": 19.06}, "vCPU_hours": 0.4, "longest_run": "The learned potentials MACE-MPA-0, PET-MAD, PET-OMat and PET-OMATPES, relaxation in each (34 atoms): 37 s on 4 vCPUs (AMD EPYC)", "time_is_shared_with": ["PET-MAD", "PET-OMATPES", "MACE-MPA-0"]}, {"method": "PET-OMATPES (a learned potential that was trained on r²SCAN), at its own relaxed structure and not DFT's", "program": "UPET 0.3.1; MACE 0.3.16; ASE 3.30", "calculation": "a look by learned potentials", "values": {"volume": 19.02}, "vCPU_hours": 0.4, "longest_run": "The learned potentials MACE-MPA-0, PET-MAD, PET-OMat and PET-OMATPES, relaxation in each (34 atoms): 37 s on 4 vCPUs (AMD EPYC)", "time_is_shared_with": ["PET-MAD", "PET-OMat", "MACE-MPA-0"]}], "the local density approximation": [{"method": "LDA", "program": "our DFT code", "values": {"volume": 18.06, "a": 3.298, "b": 10.212, "c": 4.29}, "vCPU_hours": 0.25, "longest_run": "Our DFT code, LDA single point with band energies (4 atoms, 576 k-points, bands at 490 k-points): 24 s on 4 vCPUs (Intel Xeon)"}], "GGAs": [{"method": "BLYP", "program": "our DFT code", "values": {"volume": 20.13, "a": 3.488, "b": 10.547, "c": 4.378}, "vCPU_hours": 0.23, "longest_run": "Our DFT code, BLYP single point (8 atoms, 192 k-points, spin-polarised, light settings): 33 s on 4 vCPUs (Intel Xeon)"}, {"method": "PBE", "program": "VASP 6.6.1", "values": {"volume": 19.26, "a": 3.373, "b": 10.419, "c": 4.384}}, {"method": "PBE", "program": "our DFT code", "values": {"volume": 19.25, "a": 3.372, "b": 10.42, "c": 4.383}, "vCPU_hours": 0.19, "longest_run": "Our DFT code, PBE single point with band energies (4 atoms, 576 k-points, bands at 446 k-points): 23 s on 4 vCPUs (Intel Xeon)"}, {"method": "PBEsol", "program": "our DFT code", "values": {"volume": 18.5, "a": 3.315, "b": 10.296, "c": 4.336}, "vCPU_hours": 0.3, "longest_run": "Our DFT code, PBEsol single point (8 atoms, 216 k-points, spin-polarised, light settings): 28 s on 4 vCPUs (Intel Xeon)"}, {"method": "PBEsol", "program": "VASP 6.6.1", "values": {"volume": 18.52, "a": 3.317, "b": 10.297, "c": 4.336}}, {"method": "revPBE", "program": "our DFT code", "values": {"volume": 19.55, "a": 3.391, "b": 10.471, "c": 4.405}, "vCPU_hours": 0.2, "longest_run": "Our DFT code, revPBE relaxation (4 atoms, 3,000 k-points, 6 steps): 19 s on 16 vCPUs (AMD EPYC)"}, {"method": "RPBE", "program": "our DFT code", "values": {"volume": 19.67, "a": 3.398, "b": 10.491, "c": 4.415}, "vCPU_hours": 0.28, "longest_run": "Our DFT code, RPBE single point (8 atoms, 192 k-points, spin-polarised, light settings): 29 s on 4 vCPUs (Intel Xeon)"}], "GGAs with dispersion forces": [{"method": "BEEF-vdW", "program": "VASP 6.6.1", "values": {"volume": 19.36, "a": 3.27, "b": 10.483, "c": 4.517}}, {"method": "optB86b-vdW", "program": "VASP 6.6.1", "values": {"volume": 18.83, "a": 3.347, "b": 10.343, "c": 4.352}}, {"method": "optB88-vdW", "program": "VASP 6.6.1", "values": {"volume": 19.16, "a": 3.391, "b": 10.39, "c": 4.35}}, {"method": "PBE+D3", "program": "our DFT code", "values": {"volume": 18.42, "a": 3.209, "b": 10.33, "c": 4.446}, "vCPU_hours": 0.2, "longest_run": "Our DFT code, PBE+D3 relaxation (4 atoms, 3,000 k-points, 7 steps): 20 s on 16 vCPUs (AMD EPYC)"}, {"method": "rev-vdW-DF2", "program": "VASP 6.6.1", "values": {"volume": 18.9, "a": 3.357, "b": 10.353, "c": 4.349}}, {"method": "revPBE+D3", "program": "our DFT code", "values": {"volume": 18.04, "a": 3.131, "b": 10.31, "c": 4.47}, "vCPU_hours": 0.22, "longest_run": "Our DFT code, revPBE+D3 single point (8 atoms, 240 k-points, spin-polarised, light settings): 22 s on 4 vCPUs (Intel Xeon)"}, {"method": "rVV10", "program": "VASP 6.6.1", "values": {"volume": 19.63, "a": 3.38, "b": 10.477, "c": 4.433}}, {"method": "vdW-DF-cx", "program": "VASP 6.6.1", "values": {"volume": 18.59, "a": 3.324, "b": 10.308, "c": 4.341}}, {"method": "vdW-DF2", "program": "VASP 6.6.1", "values": {"volume": 20.66, "a": 3.496, "b": 10.638, "c": 4.445}}, {"method": "vdW-DF3-opt2", "program": "VASP 6.6.1", "values": {"volume": 18.83, "a": 3.353, "b": 10.342, "c": 4.345}}], "meta-GGAs": [{"method": "LAK", "program": "VASP 6.6.1", "values": {"volume": 19.94, "a": 3.379, "b": 10.598, "c": 4.453}}, {"method": "MS2", "program": "VASP 6.6.1", "values": {"volume": 18.78, "a": 3.337, "b": 10.356, "c": 4.349}}, {"method": "OFR2", "program": "VASP 6.6.1", "values": {"volume": 18.72, "a": 3.36, "b": 10.333, "c": 4.314}}, {"method": "revTPSS", "program": "VASP 6.6.1", "values": {"volume": 18.54, "a": 3.224, "b": 10.347, "c": 4.446}}, {"method": "r²SCAN", "program": "our DFT code", "values": {"volume": 19.02, "a": 3.369, "b": 10.413, "c": 4.338}, "vCPU_hours": 0.26, "H100_GPU_hours": 0.0025, "longest_run": "Our DFT code, r²SCAN single point (8 atoms, 216 k-points, spin-polarised, light settings): 14 s on 16 vCPUs (Intel Xeon)"}, {"method": "r²SCAN", "program": "VASP 6.6.1", "values": {"volume": 19.04, "a": 3.374, "b": 10.415, "c": 4.335}}, {"method": "r²SCAN", "program": "ABINIT 10.8.3", "values": {"volume": 19.07, "a": 3.375, "b": 10.418, "c": 4.339}}, {"method": "r²SCAN+D3", "program": "our DFT code", "values": {"volume": 18.71, "a": 3.338, "b": 10.359, "c": 4.329}, "vCPU_hours": 0.26, "longest_run": "Our DFT code, r²SCAN+D3 single point with band energies (4 atoms, 576 k-points, bands at 490 k-points): 26 s on 4 vCPUs (Intel Xeon)"}, {"method": "r²SCAN+D4", "program": "our DFT code", "values": {"volume": 18.92, "a": 3.359, "b": 10.394, "c": 4.335}, "vCPU_hours": 0.35, "longest_run": "Our DFT code, r²SCAN+D4 single point (8 atoms, 216 k-points, spin-polarised, light settings): 45 s on 4 vCPUs (Intel Xeon)"}, {"method": "r²SCAN+rVV10", "program": "our DFT code", "values": {"volume": 18.82, "a": 3.348, "b": 10.379, "c": 4.332}, "vCPU_hours": 0.42, "longest_run": "Our DFT code, r²SCAN+rVV10 relaxation (4 atoms, 3,000 k-points, 5 steps): 41 s on 16 vCPUs (AMD EPYC)"}, {"method": "r²SCAN-L", "program": "VASP 6.6.1", "values": {"volume": 19.24, "a": 3.381, "b": 10.418, "c": 4.37}}, {"method": "SCAN", "program": "VASP 6.6.1", "values": {"volume": 18.86, "a": 3.378, "b": 10.363, "c": 4.31}}], "hybrid functionals": [{"method": "B3LYP", "program": "our DFT code", "values": {"volume": 19.61, "a": 3.393, "b": 10.57, "c": 4.374}, "vCPU_hours": 3.1, "H100_GPU_hours": 0.0025, "longest_run": "Our DFT code, B3LYP single point (4 atoms, 324 k-points, spin-polarised): 3.3 min on 16 vCPUs (Intel Xeon)"}, {"method": "HSE06", "program": "our DFT code", "values": {"volume": 18.88, "a": 3.324, "b": 10.44, "c": 4.352}, "vCPU_hours": 2.3, "H100_GPU_hours": 0.0025, "longest_run": "Our DFT code, HSE06 relaxation (4 atoms, 324 k-points, 5 steps): 4.3 min on 16 vCPUs (Intel Xeon)"}, {"method": "HSE06", "program": "VASP 6.6.1", "values": {"volume": 18.88, "a": 3.312, "b": 10.387, "c": 4.39}}, {"method": "HSE06+D3", "program": "our DFT code", "values": {"volume": 17.98, "a": 3.244, "b": 10.27, "c": 4.318}, "vCPU_hours": 3.8, "longest_run": "Our DFT code, HSE06+D3 relaxation (4 atoms, 324 k-points, 7 steps): 5.3 min on 16 vCPUs (Intel Xeon)"}, {"method": "HSEsol", "program": "our DFT code", "values": {"volume": 18.43, "a": 3.296, "b": 10.365, "c": 4.315}, "vCPU_hours": 2.7, "H100_GPU_hours": 0.0025, "longest_run": "Our DFT code, HSEsol relaxation (4 atoms, 324 k-points, 6 steps): 5.0 min on 16 vCPUs (AMD EPYC)"}, {"method": "PBE0", "program": "our DFT code", "values": {"volume": 18.9, "a": 3.319, "b": 10.464, "c": 4.353}, "vCPU_hours": 5.0, "H100_GPU_hours": 0.0025, "longest_run": "Our DFT code, PBE0 relaxation (4 atoms, 324 k-points, 7 steps): 7.6 min on 16 vCPUs (Intel Xeon)"}, {"method": "r²SCAN0", "program": "our DFT code", "values": {"volume": 18.79, "a": 3.317, "b": 10.451, "c": 4.337}, "vCPU_hours": 3.3, "H100_GPU_hours": 0.0025, "longest_run": "Our DFT code, r²SCAN0 single point (4 atoms, 324 k-points, spin-polarised): 4.3 min on 16 vCPUs (AMD EPYC)"}, {"method": "r²SCANh", "program": "our DFT code", "values": {"volume": 18.91, "a": 3.334, "b": 10.451, "c": 4.342}, "vCPU_hours": 2.5, "H100_GPU_hours": 0.0025, "longest_run": "Our DFT code, r²SCANh relaxation (4 atoms, 324 k-points, 6 steps): 4.5 min on 16 vCPUs (AMD EPYC)"}]}, "without_a_value": [{"methods": ["AM05 in VASP"], "why": "It gave no result. The electrons did not reach self-consistency."}]}